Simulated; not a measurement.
{"formula": "Y4GaSeS2", "space_group": "P2/m", "property": "Bader charges", "method": {"name": "r²SCAN, with Bader's analysis of the density", "program": "our DFT code", "known_error": "In our tests on over 100 crystals, our DFT code's and VASP's mean charges of an element differed by 0.01 e in the median, and by about 0.3 e at most, in perchlorates, where our DFT code's match a calculation with all the electrons."}, "notes": ["Sites are numbered by element in the order of the structure's list, and are given only where an element's atoms differ by 0.05 e or more.", "A Bader charge is not an oxidation state: in a salt it's usually smaller, and in an alloy it also counts how the atoms share the space.", "Our own script averages the atoms' charges, and gives any maximum of the density on a bond between two like atoms of a non-metal or metalloid to those atoms.", "Electrons between the atoms, as in an electride, count as an atom's unless the density has a maximum there."], "structure": {"cell": {"a": 7.005, "b": 3.943, "c": 7.064, "beta": 108.86}, "sites": [["Y", "2m", 0.2558, 0, 0.7628], ["Y", "2n", 0.2544, 0.5, 0.2487], ["Ga", "1a", 0, 0, 0], ["Se", "1f", 0, 0.5, 0.5], ["S", "1e", 0.5, 0.5, 0], ["S", "1g", 0.5, 0, 0.5]], "relaxed_in": "r²SCAN", "starting_structure": "a calculated one from the Alexandria database"}, "values": {"mean_charges_e": {"Y": 1.72, "Ga": -2.05, "Se": -1.56, "S": -1.63}, "charges_of_unlike_sites_e": {"S1": -1.66, "S2": -1.6}, "mean_basin_volumes_Å3": {"Y": 16.0, "Ga": 32.8, "Se": 31.1, "S": 28.4}}, "ground_state": {"method": "r²SCAN", "program": "our DFT code", "energy_above_hull_meV_per_atom": 36, "magnetic_order": "none"}, "run_times": {"this_property": ["Our DFT code, r²SCAN single point with Bader charges (8 atoms, 480 k-points): 13 s on 16 vCPUs (AMD EPYC)."]}}